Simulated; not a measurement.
{"material": "amorphous Ti₀.₆Ta₀.₄O₂.₂ on GaN", "family": "amorphous insulators on GaN and silicon carbide", "design": {"channel": "GaN", "host": "Ti", "guest": "Ta", "share": 0.4, "nitrogen": 0}, "what": "one periodic stack of amorphous Ti₀.₆Ta₀.₄O₂.₂ and GaN(0001), with two interfaces", "formula": "Ga120Ta14Ti21H18N120O86", "method": "Quenched from the melt with the learned potential PET-MAD, and partly relaxed in r²SCAN with the channel's inner planes held. The barriers use this stack's line-up, HSE06 edges for the channel, and dielectric-dependent PBE0 edges for the vibrating glass. The channel is two mirrored halves, whose backs are capped with hydrogen and face each other across a gap.", "check_against_measurements": {"summary": "Barriers for holes were compared with 18 photoemission values from three groups, mostly of simple oxides on GaN. A change of insulator within one group's values was 0.63 eV off, against 1.03 eV for predicting no change, but among the metal oxides alone it was hardly better than predicting no change. Barriers for electrons failed the same check (1.6 eV off, no better than no change), and oxynitrides, the interface's own dipole and the other properties are unchecked.", "properties": {"barrier for holes": {"bar": "missed, with an error in a change of 0.63 eV, where 0.5 was allowed and predicting no change gives 1.03", "least_change_taken_as_resolved": "0.65 eV"}}, "failed": {"barrier for electrons": "an error in a change of 1.63 eV, against a bar of 0.50 and 1.60 for predicting no change"}}, "known_limit": "Against 12 measured cases on GaN and SiC, ten of this method's conduction edges were within about 0.8 eV, as often high as low. MgO's was about 3 eV too low, and that of an oxide of Al and Ti 1.5 eV too high. So a change in the barrier for electrons between insulators was no better than predicting none.", "caveats": ["By our own rule, a cell is partly crystallised if its cations' strongest Bragg peak is over half a perfect crystal's. Glassy ones have 0.15 to 0.4 of it, and some lie between.", "The hybrid's gaps of these glasses can miss those of real films by about 2 eV either way. Silica's is 9.9 eV against a measured 8.9 (Afanas'ev and Stesmans, 2000), and MgO's barriers on GaN are 2.3 eV for holes and 0.1 for electrons, against a measured 1.2 and 2.8 (Supardan and colleagues, 2019)."], "against_photoemission": "This very pair wasn't compared. In the check's TiO₂ on GaN, the insulator's conduction edge over the channel's valence edge is 0.53 eV above one group's measured value, and the barrier for holes is 0.34 eV above one group's measured value. This design may miss by another amount.", "quench_ps": 13.8, "partly_crystallised": false, "strongest_bragg_peak_of_the_cations": 0.219, "barriers_ev": {"electrons": 0.561, "holes": 1.263}, "r2scan_gap_at_one_k_point_ev": 2.409, "largest_force_left_ev_angstrom": 0.227, "structure_from_learned_potential": {"lattice_angstrom": [[9.567, 5.524, 0.0], [-9.567, 5.524, 0.0], [0.0, 0.0, 46.135]], "sites_fractional": [["Ga", 0.9918, 0.5005, 0.6095], ["Ga", 0.1513, 0.83, 0.6093], ["Ga", 0.992, 0.9987, 0.6092], ["Ga", 0.1628, 0.3372, 0.6066], ["Ga", 0.3288, 0.6695, 0.609], ["Ga", 0.3302, 0.1695, 0.6084], ["Ga", 0.4974, 0.5024, 0.6072], ["Ga", 0.667, 0.8297, 0.6131], ["Ga", 0.4976, 0.0064, 0.6071], ["Ga", 0.6635, 0.3385, 0.6067], ["Ga", 0.8253, 0.6791, 0.6051], ["Ga", 0.8305, 0.1672, 0.6064], ["N", 0.1599, 0.6667, 0.5958], ["N", 0.3244, 0.9976, 0.5958], ["N", 0.1623, 0.1676, 0.5951], ["N", 0.3296, 0.503, 0.5947], ["N", 0.4985, 0.8366, 0.596], ["N", 0.495, 0.3346, 0.5936], ["N", 0.6541, 0.6674, 0.592], ["N", 0.8261, 0.9976, 0.5949], ["N", 0.6668, 0.1727, 0.5932], ["N", 0.8299, 0.5093, 0.5946], ["N", 0.9976, 0.8403, 0.5921], ["N", 0.9948, 0.3363, 0.594], ["Ga", 0.1658, 0.6667, 0.5527], ["Ga", 0.3316, 0.9992, 0.5525], ["Ga", 0.1658, 0.1659, 0.5524], ["Ga", 0.3334, 0.5009, 0.5521], ["Ga", 0.501, 0.8334, 0.5531], ["Ga", 0.4993, 0.3337, 0.5516], ["Ga", 0.6649, 0.6676, 0.551], ["Ga", 0.8317, 0.9979, 0.5525], ["Ga", 0.667, 0.1674, 0.5513], ["Ga", 0.8334, 0.5015, 0.5521], ["Ga", 0.0004, 0.8349, 0.5511], ["Ga", 0.9991, 0.3339, 0.5517], ["N", 0.0, 0.5, 0.538], ["N", 0.1667, 0.8333, 0.538], ["N", 0.0, 0.0, 0.538], ["N", 0.1667, 0.3333, 0.538], ["N", 0.3333, 0.6667, 0.538], ["N", 0.3333, 0.1667, 0.538], ["N", 0.5, 0.5, 0.538], ["N", 0.6667, 0.8333, 0.538], ["N", 0.5, 0.0, 0.538], ["N", 0.6667, 0.3333, 0.538], ["N", 0.8333, 0.6667, 0.538], ["N", 0.8333, 0.1667, 0.538], ["Ga", 0.0, 0.5, 0.4956], ["Ga", 0.1667, 0.8333, 0.4956], ["Ga", 0.0, 0.0, 0.4956], ["Ga", 0.1667, 0.3333, 0.4956], ["Ga", 0.3333, 0.6667, 0.4956], ["Ga", 0.3333, 0.1667, 0.4956], ["Ga", 0.5, 0.5, 0.4956], ["Ga", 0.6667, 0.8333, 0.4956], ["Ga", 0.5, 0.0, 0.4956], ["Ga", 0.6667, 0.3333, 0.4956], ["Ga", 0.8333, 0.6667, 0.4956], ["Ga", 0.8333, 0.1667, 0.4956], ["N", 0.1667, 0.6667, 0.4817], ["N", 0.3333, 1.0, 0.4817], ["N", 0.1667, 0.1667, 0.4817], ["N", 0.3333, 0.5, 0.4817], ["N", 0.5, 0.8333, 0.4817], ["N", 0.5, 0.3333, 0.4817], ["N", 0.6667, 0.6667, 0.4817], ["N", 0.8333, 1.0, 0.4817], ["N", 0.6667, 0.1667, 0.4817], ["N", 0.8333, 0.5, 0.4817], ["N", 0.0, 0.8333, 0.4817], ["N", 1.0, 0.3333, 0.4817], ["Ga", 0.1667, 0.6667, 0.4393], ["Ga", 0.3333, 1.0, 0.4393], ["Ga", 0.1667, 0.1667, 0.4393], ["Ga", 0.3333, 0.5, 0.4393], ["Ga", 0.5, 0.8333, 0.4393], ["Ga", 0.5, 0.3333, 0.4393], ["Ga", 0.6667, 0.6667, 0.4393], ["Ga", 0.8333, 1.0, 0.4393], ["Ga", 0.6667, 0.1667, 0.4393], ["Ga", 0.8333, 0.5, 0.4393], ["Ga", 0.0, 0.8333, 0.4393], ["Ga", 1.0, 0.3333, 0.4393], ["N", 0.0, 0.5, 0.4254], ["N", 0.1667, 0.8333, 0.4254], ["N", 0.0, 0.0, 0.4254], ["N", 0.1667, 0.3333, 0.4254], ["N", 0.3333, 0.6667, 0.4254], ["N", 0.3333, 0.1667, 0.4254], ["N", 0.5, 0.5, 0.4254], ["N", 0.6667, 0.8333, 0.4254], ["N", 0.5, 0.0, 0.4254], ["N", 0.6667, 0.3333, 0.4254], ["N", 0.8333, 0.6667, 0.4254], ["N", 0.8333, 0.1667, 0.4254], ["Ga", 0.0, 0.5, 0.383], ["Ga", 0.1667, 0.8333, 0.383], ["Ga", 0.0, 0.0, 0.383], ["Ga", 0.1667, 0.3333, 0.383], ["Ga", 0.3333, 0.6667, 0.383], ["Ga", 0.3333, 0.1667, 0.383], ["Ga", 0.5, 0.5, 0.383], ["Ga", 0.6667, 0.8333, 0.383], ["Ga", 0.5, 0.0, 0.383], ["Ga", 0.6667, 0.3333, 0.383], ["Ga", 0.8333, 0.6667, 0.383], ["Ga", 0.8333, 0.1667, 0.383], ["N", 0.1667, 0.6667, 0.3691], ["N", 0.3333, 1.0, 0.3691], ["N", 0.1667, 0.1667, 0.3691], ["N", 0.3333, 0.5, 0.3691], ["N", 0.5, 0.8333, 0.3691], ["N", 0.5, 0.3333, 0.3691], ["N", 0.6667, 0.6667, 0.3691], ["N", 0.8333, 1.0, 0.3691], ["N", 0.6667, 0.1667, 0.3691], ["N", 0.8333, 0.5, 0.3691], ["N", 0.0, 0.8333, 0.3691], ["N", 1.0, 0.3333, 0.3691], ["H", 0.3333, 1.0, 0.347], ["H", 0.1667, 0.1667, 0.347], ["H", 0.3333, 0.5, 0.347], ["H", 0.5, 0.8333, 0.347], ["H", 0.6667, 0.6667, 0.347], ["H", 0.6667, 0.1667, 0.347], ["H", 0.8333, 0.5, 0.347], ["H", 0.0, 0.8333, 0.347], ["H", 1.0, 0.3333, 0.347], ["Ga", 0.0022, 0.5002, 0.001], ["Ga", 0.1743, 0.8446, 0.997], ["Ga", 0.0021, 0.9986, 0.0006], ["Ga", 0.1696, 0.3321, 0.9986], ["Ga", 0.3385, 0.6689, 0.0003], ["Ga", 0.3396, 0.1693, 0.0006], ["Ga", 0.5002, 0.4995, 0.0018], ["Ga", 0.6668, 0.8317, 0.0002], ["Ga", 0.5028, 0.0021, 0.0012], ["Ga", 0.6708, 0.3358, 0.0012], ["Ga", 0.8332, 0.6649, 0.9986], ["Ga", 0.8368, 0.1644, 0.0006], ["N", 0.1706, 0.6725, 0.0115], ["N", 0.3367, 0.0031, 0.0149], ["N", 0.1702, 0.1666, 0.0134], ["N", 0.3317, 0.4989, 0.0143], ["N", 0.5035, 0.8354, 0.0145], ["N", 0.5051, 0.3359, 0.0151], ["N", 0.6681, 0.6675, 0.0142], ["N", 0.8339, 0.9979, 0.0142], ["N", 0.6717, 0.1685, 0.0142], ["N", 0.8368, 0.5021, 0.0145], ["N", 0.0024, 0.8307, 0.013], ["N", 0.0041, 0.3323, 0.0139], ["Ga", 0.1675, 0.6685, 0.0552], ["Ga", 0.3332, 0.0001, 0.0564], ["Ga", 0.1673, 0.167, 0.0559], ["Ga", 0.3325, 0.4994, 0.0562], ["Ga", 0.5008, 0.8337, 0.0564], ["Ga", 0.5007, 0.3335, 0.0568], ["Ga", 0.6675, 0.6671, 0.0562], ["Ga", 0.8332, 0.9995, 0.0563], ["Ga", 0.6674, 0.1669, 0.0563], ["Ga", 0.8336, 0.5007, 0.0563], ["Ga", 0.0006, 0.8324, 0.0554], ["Ga", 0.0009, 0.333, 0.0561], ["N", 0.0, 0.5, 0.0702], ["N", 0.1667, 0.8333, 0.0702], ["N", 0.0, 0.0, 0.0702], ["N", 0.1667, 0.3333, 0.0702], ["N", 0.3333, 0.6667, 0.0702], ["N", 0.3333, 0.1667, 0.0702], ["N", 0.5, 0.5, 0.0702], ["N", 0.6667, 0.8333, 0.0702], ["N", 0.5, 0.0, 0.0702], ["N", 0.6667, 0.3333, 0.0702], ["N", 0.8333, 0.6667, 0.0702], ["N", 0.8333, 0.1667, 0.0702], ["Ga", 0.0, 0.5, 0.1126], ["Ga", 0.1667, 0.8333, 0.1126], ["Ga", 0.0, 0.0, 0.1126], ["Ga", 0.1667, 0.3333, 0.1126], ["Ga", 0.3333, 0.6667, 0.1126], ["Ga", 0.3333, 0.1667, 0.1126], ["Ga", 0.5, 0.5, 0.1126], ["Ga", 0.6667, 0.8333, 0.1126], ["Ga", 0.5, 0.0, 0.1126], ["Ga", 0.6667, 0.3333, 0.1126], ["Ga", 0.8333, 0.6667, 0.1126], ["Ga", 0.8333, 0.1667, 0.1126], ["N", 0.1667, 0.6667, 0.1265], ["N", 0.3333, 1.0, 0.1265], ["N", 0.1667, 0.1667, 0.1265], ["N", 0.3333, 0.5, 0.1265], ["N", 0.5, 0.8333, 0.1265], ["N", 0.5, 0.3333, 0.1265], ["N", 0.6667, 0.6667, 0.1265], ["N", 0.8333, 1.0, 0.1265], ["N", 0.6667, 0.1667, 0.1265], ["N", 0.8333, 0.5, 0.1265], ["N", 0.0, 0.8333, 0.1265], ["N", 1.0, 0.3333, 0.1265], ["Ga", 0.1667, 0.6667, 0.1689], ["Ga", 0.3333, 1.0, 0.1689], ["Ga", 0.1667, 0.1667, 0.1689], ["Ga", 0.3333, 0.5, 0.1689], ["Ga", 0.5, 0.8333, 0.1689], ["Ga", 0.5, 0.3333, 0.1689], ["Ga", 0.6667, 0.6667, 0.1689], ["Ga", 0.8333, 1.0, 0.1689], ["Ga", 0.6667, 0.1667, 0.1689], ["Ga", 0.8333, 0.5, 0.1689], ["Ga", 0.0, 0.8333, 0.1689], ["Ga", 1.0, 0.3333, 0.1689], ["N", 0.0, 0.5, 0.1828], ["N", 0.1667, 0.8333, 0.1828], ["N", 0.0, 0.0, 0.1828], ["N", 0.1667, 0.3333, 0.1828], ["N", 0.3333, 0.6667, 0.1828], ["N", 0.3333, 0.1667, 0.1828], ["N", 0.5, 0.5, 0.1828], ["N", 0.6667, 0.8333, 0.1828], ["N", 0.5, 0.0, 0.1828], ["N", 0.6667, 0.3333, 0.1828], ["N", 0.8333, 0.6667, 0.1828], ["N", 0.8333, 0.1667, 0.1828], ["Ga", 0.0, 0.5, 0.2252], ["Ga", 0.1667, 0.8333, 0.2252], ["Ga", 0.0, 0.0, 0.2252], ["Ga", 0.1667, 0.3333, 0.2252], ["Ga", 0.3333, 0.6667, 0.2252], ["Ga", 0.3333, 0.1667, 0.2252], ["Ga", 0.5, 0.5, 0.2252], ["Ga", 0.6667, 0.8333, 0.2252], ["Ga", 0.5, 0.0, 0.2252], ["Ga", 0.6667, 0.3333, 0.2252], ["Ga", 0.8333, 0.6667, 0.2252], ["Ga", 0.8333, 0.1667, 0.2252], ["N", 0.1667, 0.6667, 0.2391], ["N", 0.3333, 1.0, 0.2391], ["N", 0.1667, 0.1667, 0.2391], ["N", 0.3333, 0.5, 0.2391], ["N", 0.5, 0.8333, 0.2391], ["N", 0.5, 0.3333, 0.2391], ["N", 0.6667, 0.6667, 0.2391], ["N", 0.8333, 1.0, 0.2391], ["N", 0.6667, 0.1667, 0.2391], ["N", 0.8333, 0.5, 0.2391], ["N", 0.0, 0.8333, 0.2391], ["N", 1.0, 0.3333, 0.2391], ["H", 0.3333, 1.0, 0.2612], ["H", 0.1667, 0.1667, 0.2612], ["H", 0.3333, 0.5, 0.2612], ["H", 0.5, 0.8333, 0.2612], ["H", 0.6667, 0.6667, 0.2612], ["H", 0.6667, 0.1667, 0.2612], ["H", 0.8333, 0.5, 0.2612], ["H", 0.0, 0.8333, 0.2612], ["H", 1.0, 0.3333, 0.2612], ["Ta", 0.2464, 0.838, 0.7795], ["Ti", 0.3757, 0.9291, 0.7229], ["O", 0.1599, 0.1508, 0.8363], ["O", 0.8626, 0.0317, 0.801], ["O", 0.3155, 0.6668, 0.6494], ["O", 0.9822, 0.9868, 0.9615], ["O", 0.2066, 0.9144, 0.9589], ["O", 0.3308, 0.7262, 0.7197], ["O", 0.3669, 0.3106, 0.9104], ["O", 0.4351, 0.9519, 0.7588], ["O", 0.4958, 0.495, 0.9618], ["Ti", 0.4874, 0.639, 0.9398], ["O", 0.4582, 0.5745, 0.8454], ["Ti", 0.2299, 0.039, 0.838], ["O", 0.8303, 0.1375, 0.6474], ["O", 0.9068, 0.9949, 0.7406], ["Ti", 0.8357, 0.319, 0.9447], ["O", 0.1412, 0.3374, 0.6465], ["O", 0.2996, 0.4376, 0.7359], ["O", 0.8575, 0.8112, 0.7822], ["O", 0.5609, 0.4171, 0.8619], ["O", 0.8034, 0.6403, 0.9598], ["Ta", 0.4564, 0.4999, 0.8819], ["O", 0.0508, 0.712, 0.7757], ["O", 0.6803, 0.3346, 0.9604], ["Ti", 0.4294, 0.74, 0.6783], ["O", 0.8618, 0.8539, 0.9174], ["Ta", 0.1753, 0.3018, 0.919], ["O", 0.5933, 0.7518, 0.747], ["O", 0.0174, 0.3306, 0.9102], ["O", 0.3222, 0.7006, 0.7766], ["O", 0.2529, 0.9854, 0.8002], ["Ti", 0.0975, 0.7028, 0.8467], ["O", 0.1744, 0.1894, 0.6946], ["O", 0.5498, 0.3945, 0.6928], ["Ti", 0.1434, 0.3143, 0.8384], ["O", 0.2476, 0.369, 0.8726], ["O", 0.8322, 0.6275, 0.8804], ["Ta", 0.515, 0.3367, 0.9356], ["O", 0.072, 0.5703, 0.8745], ["O", 0.884, 0.4407, 0.7121], ["O", 0.2383, 0.0005, 0.9083], ["O", 0.4412, 0.9002, 0.9051], ["O", 0.1407, 0.2826, 0.7928], ["O", 0.6103, 0.5219, 0.9146], ["O", 0.7213, 0.8821, 0.8526], ["Ta", 0.869, 0.6573, 0.7912], ["O", 0.2056, 0.8963, 0.7393], ["O", 0.1739, 0.3212, 0.9587], ["O", 0.6578, 0.3515, 0.6467], ["O", 0.4351, 0.789, 0.8513], ["Ti", 0.8186, 0.2678, 0.7235], ["O", 0.0706, 0.803, 0.6465], ["Ta", 0.9789, 0.1328, 0.7711], ["O", 0.8123, 0.6024, 0.6742], ["Ti", 0.826, 0.6753, 0.9215], ["Ti", 0.3059, 0.3499, 0.7691], ["O", 0.5354, 0.5464, 0.6462], ["O", 0.3992, 0.5309, 0.7839], ["O", 0.534, 0.0754, 0.6453], ["Ti", 0.5869, 0.2036, 0.8491], ["O", 0.8116, 0.3719, 0.9091], ["O", 0.0134, 0.7487, 0.9218], ["O", 0.3982, 0.1206, 0.8542], ["Ti", 0.6097, 0.5745, 0.6805], ["O", 0.3839, 0.2071, 0.9618], ["O", 0.7428, 0.656, 0.8236], ["O", 0.6688, 0.8274, 0.9587], ["O", 0.1622, 0.1434, 0.753], ["O", 0.662, 0.2313, 0.7466], ["O", 0.9476, 0.4654, 0.6486], ["O", 0.5507, 0.7086, 0.8974], ["O", 0.4886, 0.0016, 0.9623], ["O", 0.342, 0.5133, 0.9162], ["O", 0.3818, 0.6762, 0.9617], ["O", 0.7372, 0.4934, 0.7735], ["Ti", 0.9335, 0.8056, 0.6664], ["O", 0.0395, 0.9093, 0.6996], ["Ta", 0.591, 0.8948, 0.8789], ["O", 0.9443, 0.2354, 0.6986], ["O", 0.365, 0.1998, 0.6481], ["Ta", 0.9368, 0.3853, 0.8788], ["Ta", 0.6585, 0.0455, 0.6696], ["O", 0.9117, 0.2418, 0.7565], ["Ti", 0.5008, 0.2327, 0.6718], ["O", 0.5239, 0.1878, 0.9156], ["Ta", 0.1829, 0.0549, 0.7188], ["Ti", 0.8176, 0.4379, 0.6736], ["Ti", 0.7453, 0.8404, 0.8156], ["Ta", 0.3999, 0.6324, 0.7456], ["O", 0.5995, 0.2314, 0.8099], ["O", 0.6231, 0.0725, 0.8605], ["O", 0.5755, 0.7836, 0.804], ["Ti", 0.604, 0.3029, 0.7742], ["O", 0.2353, 0.7513, 0.8196], ["O", 0.0003, 0.0229, 0.6505], ["O", 0.9723, 0.461, 0.962], ["O", 0.2101, 0.4977, 0.8269], ["O", 0.7764, 0.3667, 0.855], ["O", 0.6021, 0.8574, 0.6528], ["O", 0.6876, 0.2216, 0.6884], ["Ta", 0.3921, 0.0027, 0.929], ["Ti", 0.0813, 0.9334, 0.9299], ["O", 0.438, 0.2978, 0.7686], ["O", 0.8085, 0.7816, 0.6366], ["Ti", 0.8182, 0.9718, 0.9393], ["O", 0.4621, 0.9222, 0.6879], ["O", 0.0808, 0.1125, 0.9145], ["Ti", 0.7432, 0.8714, 0.7242], ["O", 0.9745, 0.275, 0.8522], ["O", 0.7309, 0.9986, 0.9086], ["O", 0.7577, 0.7712, 0.6955], ["O", 0.3672, 0.0929, 0.7054], ["O", 0.1064, 0.8647, 0.8534], ["Ta", 0.0358, 0.1918, 0.6705], ["O", 0.705, 0.9987, 0.7073], ["Ti", 0.7463, 0.5286, 0.8515], ["O", 0.8311, 0.1527, 0.9595], ["O", 0.9356, 0.6011, 0.8262], ["O", 0.4794, 0.6253, 0.6983], ["Ta", 0.382, 0.6644, 0.8197]]}, "structure_after_r2scan": {"lattice_angstrom": [[9.567, 5.524, 0.0], [-9.567, 5.524, 0.0], [0.0, 0.0, 46.135]], "sites_fractional": [["Ga", 0.9949, 0.4977, 0.6094], ["Ga", 0.1545, 0.826, 0.6087], ["Ga", 0.996, 0.997, 0.6087], ["Ga", 0.1667, 0.3351, 0.6064], ["Ga", 0.3315, 0.6676, 0.6091], ["Ga", 0.3323, 0.1661, 0.6077], ["Ga", 0.5006, 0.4996, 0.6072], ["Ga", 0.6646, 0.8291, 0.6117], ["Ga", 0.5011, 0.0044, 0.6096], ["Ga", 0.6662, 0.3352, 0.6071], ["Ga", 0.8287, 0.6766, 0.6053], ["Ga", 0.8338, 0.1648, 0.6069], ["N", 0.1627, 0.6629, 0.5953], ["N", 0.3284, 0.9946, 0.596], ["N", 0.1659, 0.1664, 0.5944], ["N", 0.3338, 0.5021, 0.5947], ["N", 0.4991, 0.8356, 0.5958], ["N", 0.4985, 0.3324, 0.5936], ["N", 0.6578, 0.6673, 0.5925], ["N", 0.8283, 0.9947, 0.5948], ["N", 0.6686, 0.1688, 0.5939], ["N", 0.832, 0.5064, 0.595], ["N", 0.0006, 0.8382, 0.592], ["N", 0.998, 0.3334, 0.594], ["Ga", 0.1662, 0.6661, 0.5526], ["Ga", 0.3326, 0.9986, 0.5527], ["Ga", 0.1663, 0.166, 0.5521], ["Ga", 0.334, 0.5009, 0.5521], ["Ga", 0.5007, 0.8339, 0.5531], ["Ga", 0.4999, 0.3335, 0.5516], ["Ga", 0.6652, 0.6677, 0.5512], ["Ga", 0.8321, 0.9979, 0.5524], ["Ga", 0.6668, 0.1665, 0.5518], ["Ga", 0.8335, 0.5011, 0.5522], ["Ga", 0.0008, 0.8348, 0.551], ["Ga", 0.9994, 0.3335, 0.5518], ["N", 0.0, 0.5, 0.538], ["N", 0.1667, 0.8333, 0.538], ["N", 0.0, 0.0, 0.538], ["N", 0.1667, 0.3333, 0.538], ["N", 0.3333, 0.6667, 0.538], ["N", 0.3333, 0.1667, 0.538], ["N", 0.5, 0.5, 0.538], ["N", 0.6667, 0.8333, 0.538], ["N", 0.5, 0.0, 0.538], ["N", 0.6667, 0.3333, 0.538], ["N", 0.8333, 0.6667, 0.538], ["N", 0.8333, 0.1667, 0.538], ["Ga", 0.0, 0.5, 0.4956], ["Ga", 0.1667, 0.8333, 0.4956], ["Ga", 0.0, 0.0, 0.4956], ["Ga", 0.1667, 0.3333, 0.4956], ["Ga", 0.3333, 0.6667, 0.4956], ["Ga", 0.3333, 0.1667, 0.4956], ["Ga", 0.5, 0.5, 0.4956], ["Ga", 0.6667, 0.8333, 0.4956], ["Ga", 0.5, 0.0, 0.4956], ["Ga", 0.6667, 0.3333, 0.4956], ["Ga", 0.8333, 0.6667, 0.4956], ["Ga", 0.8333, 0.1667, 0.4956], ["N", 0.1667, 0.6667, 0.4817], ["N", 0.3333, 1.0, 0.4817], ["N", 0.1667, 0.1667, 0.4817], ["N", 0.3333, 0.5, 0.4817], ["N", 0.5, 0.8333, 0.4817], ["N", 0.5, 0.3333, 0.4817], ["N", 0.6667, 0.6667, 0.4817], ["N", 0.8333, 1.0, 0.4817], ["N", 0.6667, 0.1667, 0.4817], ["N", 0.8333, 0.5, 0.4817], ["N", 0.0, 0.8333, 0.4817], ["N", 1.0, 0.3333, 0.4817], ["Ga", 0.1667, 0.6667, 0.4393], ["Ga", 0.3333, 1.0, 0.4393], ["Ga", 0.1667, 0.1667, 0.4393], ["Ga", 0.3333, 0.5, 0.4393], ["Ga", 0.5, 0.8333, 0.4393], ["Ga", 0.5, 0.3333, 0.4393], ["Ga", 0.6667, 0.6667, 0.4393], ["Ga", 0.8333, 1.0, 0.4393], ["Ga", 0.6667, 0.1667, 0.4393], ["Ga", 0.8333, 0.5, 0.4393], ["Ga", 0.0, 0.8333, 0.4393], ["Ga", 1.0, 0.3333, 0.4393], ["N", 0.0, 0.5, 0.4254], ["N", 0.1667, 0.8333, 0.4254], ["N", 0.0, 0.0, 0.4254], ["N", 0.1667, 0.3333, 0.4254], ["N", 0.3333, 0.6667, 0.4254], ["N", 0.3333, 0.1667, 0.4254], ["N", 0.5, 0.5, 0.4254], ["N", 0.6667, 0.8333, 0.4254], ["N", 0.5, 0.0, 0.4254], ["N", 0.6667, 0.3333, 0.4254], ["N", 0.8333, 0.6667, 0.4254], ["N", 0.8333, 0.1667, 0.4254], ["Ga", 0.0, 0.5, 0.383], ["Ga", 0.1667, 0.8333, 0.383], ["Ga", 0.0, 0.0, 0.383], ["Ga", 0.1667, 0.3333, 0.383], ["Ga", 0.3333, 0.6667, 0.383], ["Ga", 0.3333, 0.1667, 0.383], ["Ga", 0.5, 0.5, 0.383], ["Ga", 0.6667, 0.8333, 0.383], ["Ga", 0.5, 0.0, 0.383], ["Ga", 0.6667, 0.3333, 0.383], ["Ga", 0.8333, 0.6667, 0.383], ["Ga", 0.8333, 0.1667, 0.383], ["N", 0.1667, 0.6667, 0.3691], ["N", 0.3333, 1.0, 0.3691], ["N", 0.1667, 0.1667, 0.3691], ["N", 0.3333, 0.5, 0.3691], ["N", 0.5, 0.8333, 0.3691], ["N", 0.5, 0.3333, 0.3691], ["N", 0.6667, 0.6667, 0.3691], ["N", 0.8333, 1.0, 0.3691], ["N", 0.6667, 0.1667, 0.3691], ["N", 0.8333, 0.5, 0.3691], ["N", 0.0, 0.8333, 0.3691], ["N", 1.0, 0.3333, 0.3691], ["H", 0.3333, 1.0, 0.347], ["H", 0.1667, 0.1667, 0.347], ["H", 0.3333, 0.5, 0.347], ["H", 0.5, 0.8333, 0.347], ["H", 0.6667, 0.6667, 0.347], ["H", 0.6667, 0.1667, 0.347], ["H", 0.8333, 0.5, 0.347], ["H", 0.0, 0.8333, 0.347], ["H", 1.0, 0.3333, 0.347], ["Ga", 0.0003, 0.498, 0.0], ["Ga", 0.1735, 0.8436, 0.9973], ["Ga", 0.0018, 0.9981, 0.0007], ["Ga", 0.1689, 0.3313, 0.9984], ["Ga", 0.3379, 0.6678, 0.0001], ["Ga", 0.3383, 0.1682, 0.0005], ["Ga", 0.4997, 0.4989, 0.0016], ["Ga", 0.6661, 0.8311, 0.0003], ["Ga", 0.502, 0.0012, 0.0015], ["Ga", 0.6697, 0.3357, 0.0018], ["Ga", 0.8324, 0.6646, 0.9988], ["Ga", 0.8365, 0.1638, 0.0009], ["N", 0.1691, 0.6705, 0.0111], ["N", 0.3361, 0.0027, 0.0149], ["N", 0.1697, 0.1662, 0.0134], ["N", 0.3315, 0.4981, 0.014], ["N", 0.5027, 0.8344, 0.0145], ["N", 0.5037, 0.3351, 0.0149], ["N", 0.6672, 0.6665, 0.0141], ["N", 0.8336, 0.9972, 0.0142], ["N", 0.6713, 0.1685, 0.0142], ["N", 0.8366, 0.5019, 0.0144], ["N", 0.0019, 0.8303, 0.013], ["N", 0.0039, 0.3319, 0.0137], ["Ga", 0.167, 0.668, 0.0551], ["Ga", 0.3331, 0.0001, 0.0565], ["Ga", 0.1672, 0.167, 0.0559], ["Ga", 0.3325, 0.4993, 0.0562], ["Ga", 0.5006, 0.8335, 0.0565], ["Ga", 0.5004, 0.3334, 0.0568], ["Ga", 0.6672, 0.6669, 0.0562], ["Ga", 0.8331, 0.9994, 0.0564], ["Ga", 0.6673, 0.1669, 0.0564], ["Ga", 0.8339, 0.5009, 0.0563], ["Ga", 0.0004, 0.8323, 0.0555], ["Ga", 0.001, 0.3332, 0.056], ["N", 0.0, 0.5, 0.0702], ["N", 0.1667, 0.8333, 0.0702], ["N", 0.0, 0.0, 0.0702], ["N", 0.1667, 0.3333, 0.0702], ["N", 0.3333, 0.6667, 0.0702], ["N", 0.3333, 0.1667, 0.0702], ["N", 0.5, 0.5, 0.0702], ["N", 0.6667, 0.8333, 0.0702], ["N", 0.5, 0.0, 0.0702], ["N", 0.6667, 0.3333, 0.0702], ["N", 0.8333, 0.6667, 0.0702], ["N", 0.8333, 0.1667, 0.0702], ["Ga", 0.0, 0.5, 0.1126], ["Ga", 0.1667, 0.8333, 0.1126], ["Ga", 0.0, 0.0, 0.1126], ["Ga", 0.1667, 0.3333, 0.1126], ["Ga", 0.3333, 0.6667, 0.1126], ["Ga", 0.3333, 0.1667, 0.1126], ["Ga", 0.5, 0.5, 0.1126], ["Ga", 0.6667, 0.8333, 0.1126], ["Ga", 0.5, 0.0, 0.1126], ["Ga", 0.6667, 0.3333, 0.1126], ["Ga", 0.8333, 0.6667, 0.1126], ["Ga", 0.8333, 0.1667, 0.1126], ["N", 0.1667, 0.6667, 0.1265], ["N", 0.3333, 1.0, 0.1265], ["N", 0.1667, 0.1667, 0.1265], ["N", 0.3333, 0.5, 0.1265], ["N", 0.5, 0.8333, 0.1265], ["N", 0.5, 0.3333, 0.1265], ["N", 0.6667, 0.6667, 0.1265], ["N", 0.8333, 1.0, 0.1265], ["N", 0.6667, 0.1667, 0.1265], ["N", 0.8333, 0.5, 0.1265], ["N", 0.0, 0.8333, 0.1265], ["N", 1.0, 0.3333, 0.1265], ["Ga", 0.1667, 0.6667, 0.1689], ["Ga", 0.3333, 1.0, 0.1689], ["Ga", 0.1667, 0.1667, 0.1689], ["Ga", 0.3333, 0.5, 0.1689], ["Ga", 0.5, 0.8333, 0.1689], ["Ga", 0.5, 0.3333, 0.1689], ["Ga", 0.6667, 0.6667, 0.1689], ["Ga", 0.8333, 1.0, 0.1689], ["Ga", 0.6667, 0.1667, 0.1689], ["Ga", 0.8333, 0.5, 0.1689], ["Ga", 0.0, 0.8333, 0.1689], ["Ga", 1.0, 0.3333, 0.1689], ["N", 0.0, 0.5, 0.1828], ["N", 0.1667, 0.8333, 0.1828], ["N", 0.0, 0.0, 0.1828], ["N", 0.1667, 0.3333, 0.1828], ["N", 0.3333, 0.6667, 0.1828], ["N", 0.3333, 0.1667, 0.1828], ["N", 0.5, 0.5, 0.1828], ["N", 0.6667, 0.8333, 0.1828], ["N", 0.5, 0.0, 0.1828], ["N", 0.6667, 0.3333, 0.1828], ["N", 0.8333, 0.6667, 0.1828], ["N", 0.8333, 0.1667, 0.1828], ["Ga", 0.0, 0.5, 0.2252], ["Ga", 0.1667, 0.8333, 0.2252], ["Ga", 0.0, 0.0, 0.2252], ["Ga", 0.1667, 0.3333, 0.2252], ["Ga", 0.3333, 0.6667, 0.2252], ["Ga", 0.3333, 0.1667, 0.2252], ["Ga", 0.5, 0.5, 0.2252], ["Ga", 0.6667, 0.8333, 0.2252], ["Ga", 0.5, 0.0, 0.2252], ["Ga", 0.6667, 0.3333, 0.2252], ["Ga", 0.8333, 0.6667, 0.2252], ["Ga", 0.8333, 0.1667, 0.2252], ["N", 0.1667, 0.6667, 0.2391], ["N", 0.3333, 1.0, 0.2391], ["N", 0.1667, 0.1667, 0.2391], ["N", 0.3333, 0.5, 0.2391], ["N", 0.5, 0.8333, 0.2391], ["N", 0.5, 0.3333, 0.2391], ["N", 0.6667, 0.6667, 0.2391], ["N", 0.8333, 1.0, 0.2391], ["N", 0.6667, 0.1667, 0.2391], ["N", 0.8333, 0.5, 0.2391], ["N", 0.0, 0.8333, 0.2391], ["N", 1.0, 0.3333, 0.2391], ["H", 0.3333, 1.0, 0.2612], ["H", 0.1667, 0.1667, 0.2612], ["H", 0.3333, 0.5, 0.2612], ["H", 0.5, 0.8333, 0.2612], ["H", 0.6667, 0.6667, 0.2612], ["H", 0.6667, 0.1667, 0.2612], ["H", 0.8333, 0.5, 0.2612], ["H", 0.0, 0.8333, 0.2612], ["H", 1.0, 0.3333, 0.2612], ["Ta", 0.2548, 0.8394, 0.7796], ["Ti", 0.3801, 0.9187, 0.7221], ["O", 0.1606, 0.1397, 0.8374], ["O", 0.8946, 0.9944, 0.7973], ["O", 0.3273, 0.6676, 0.6494], ["O", 0.9806, 0.9836, 0.9615], ["O", 0.2054, 0.9115, 0.959], ["O", 0.3293, 0.7128, 0.718], ["O", 0.37, 0.3085, 0.9093], ["O", 0.4381, 0.9512, 0.7583], ["O", 0.495, 0.4917, 0.9614], ["Ti", 0.4861, 0.6365, 0.9396], ["O", 0.4714, 0.5844, 0.8448], ["Ti", 0.2404, 0.0371, 0.8396], ["O", 0.8441, 0.1349, 0.6472], ["O", 0.9691, 0.9903, 0.7379], ["Ti", 0.821, 0.308, 0.9452], ["O", 0.159, 0.3345, 0.6464], ["O", 0.3181, 0.434, 0.7362], ["O", 0.8157, 0.739, 0.7596], ["O", 0.5732, 0.4308, 0.8594], ["O", 0.8027, 0.6413, 0.9599], ["Ta", 0.4635, 0.5028, 0.8807], ["O", 0.056, 0.72, 0.7767], ["O", 0.6751, 0.3345, 0.9608], ["Ti", 0.4409, 0.7293, 0.6789], ["O", 0.8609, 0.8511, 0.9174], ["Ta", 0.182, 0.2998, 0.9188], ["O", 0.5964, 0.7621, 0.7435], ["O", 0.0365, 0.3348, 0.9065], ["O", 0.3257, 0.697, 0.7754], ["O", 0.2659, 0.9853, 0.8015], ["Ti", 0.1011, 0.6974, 0.8455], ["O", 0.1824, 0.1751, 0.6945], ["O", 0.5536, 0.367, 0.6927], ["Ti", 0.1523, 0.3096, 0.8371], ["O", 0.261, 0.3709, 0.8705], ["O", 0.8354, 0.6313, 0.8793], ["Ta", 0.5138, 0.3347, 0.9356], ["O", 0.0712, 0.5629, 0.873], ["O", 0.8954, 0.4339, 0.7127], ["O", 0.2381, 0.9979, 0.9084], ["O", 0.4389, 0.8973, 0.906], ["O", 0.1631, 0.2788, 0.793], ["O", 0.614, 0.5176, 0.9139], ["O", 0.7244, 0.8894, 0.8537], ["Ta", 0.8666, 0.6498, 0.7863], ["O", 0.207, 0.8857, 0.7396], ["O", 0.1743, 0.3199, 0.9584], ["O", 0.6643, 0.3275, 0.6471], ["O", 0.4394, 0.7905, 0.8514], ["Ti", 0.8411, 0.2633, 0.7237], ["O", 0.0746, 0.7781, 0.6455], ["Ta", 0.0138, 0.1238, 0.7699], ["O", 0.8123, 0.5754, 0.6732], ["Ti", 0.826, 0.6735, 0.9215], ["Ti", 0.3327, 0.3527, 0.7693], ["O", 0.5424, 0.5239, 0.6461], ["O", 0.4177, 0.5377, 0.7835], ["O", 0.5362, 0.054, 0.6489], ["Ti", 0.5973, 0.2042, 0.8488], ["O", 0.8104, 0.346, 0.9079], ["O", 0.013, 0.7456, 0.9217], ["O", 0.4108, 0.1336, 0.8549], ["Ti", 0.6085, 0.5431, 0.6811], ["O", 0.3806, 0.2016, 0.9614], ["O", 0.7673, 0.6824, 0.8189], ["O", 0.6668, 0.8248, 0.9591], ["O", 0.2004, 0.1522, 0.7537], ["O", 0.68, 0.2143, 0.747], ["O", 0.9563, 0.4536, 0.6483], ["O", 0.5525, 0.7082, 0.8974], ["O", 0.4897, 0.0002, 0.9626], ["O", 0.3463, 0.5116, 0.9154], ["O", 0.3796, 0.6725, 0.9614], ["O", 0.7621, 0.4627, 0.7786], ["Ti", 0.9355, 0.7723, 0.6662], ["O", 0.0455, 0.8884, 0.6966], ["Ta", 0.5834, 0.893, 0.8803], ["O", 0.9649, 0.2397, 0.6981], ["O", 0.3702, 0.1813, 0.6472], ["Ta", 0.9407, 0.3764, 0.8771], ["Ta", 0.6862, 0.03, 0.6729], ["O", 0.9309, 0.2184, 0.7559], ["Ti", 0.5004, 0.1987, 0.6704], ["O", 0.5235, 0.1845, 0.9162], ["Ta", 0.1736, 0.0341, 0.7189], ["Ti", 0.8237, 0.4147, 0.6734], ["Ti", 0.7434, 0.8451, 0.8182], ["Ta", 0.408, 0.6306, 0.7448], ["O", 0.6037, 0.1977, 0.8098], ["O", 0.6304, 0.0761, 0.8632], ["O", 0.58, 0.7973, 0.8033], ["Ti", 0.6179, 0.2787, 0.7748], ["O", 0.2425, 0.7448, 0.8187], ["O", 0.0135, 0.0242, 0.6487], ["O", 0.9631, 0.4511, 0.9613], ["O", 0.2218, 0.4937, 0.8253], ["O", 0.7812, 0.3723, 0.8537], ["O", 0.6129, 0.8473, 0.6522], ["O", 0.7083, 0.2055, 0.69], ["Ta", 0.3896, 0.0017, 0.9299], ["Ti", 0.0798, 0.9308, 0.9299], ["O", 0.4699, 0.3071, 0.7698], ["O", 0.8187, 0.7698, 0.6384], ["Ti", 0.8159, 0.9682, 0.9397], ["O", 0.5034, 0.9183, 0.6941], ["O", 0.0843, 0.1103, 0.9146], ["Ti", 0.7774, 0.8388, 0.7278], ["O", 0.9797, 0.2729, 0.8491], ["O", 0.731, 0.9955, 0.9093], ["O", 0.7578, 0.7318, 0.6987], ["O", 0.363, 0.0683, 0.7036], ["O", 0.1229, 0.8624, 0.8549], ["Ta", 0.0506, 0.1875, 0.6698], ["O", 0.7601, 0.9779, 0.704], ["Ti", 0.7593, 0.5381, 0.8494], ["O", 0.8272, 0.1483, 0.9599], ["O", 0.9404, 0.607, 0.8252], ["O", 0.4814, 0.6073, 0.6968], ["Ta", 0.3871, 0.6659, 0.8186]]}, "definitions": "The barrier for holes is the channel's valence edge less the insulator's, and that for electrons is the insulator's conduction edge less the channel's. By our own rule, the glass's valence edge passes over one filled level for every 20 anions, which in oxides usually puts it 0.2 to 0.7 eV under the highest, and with nitrogen can put it further. Its conduction edge passes over up to as many empty levels that are spread over fewer than ten atoms.", "run_times": ["r²SCAN and HSE06 on the channel's crystal (4 atoms): 11 s on 16 vCPUs (Intel Xeon).", "melt, quench and vibrations of the glass with PET-MAD, 6 runs (96 atoms): 2,387 to 5,076 s each on 4 vCPUs (AMD EPYC).", "r²SCAN relaxation of the glass in the DFT code, 6 runs (96 atoms): 138 to 1,057 s each on 16 vCPUs (AMD EPYC, Intel Xeon).", "levels of the glass in the DFT code, once with HSE06 and twice with dielectric-dependent PBE0, 6 runs (96 atoms): 223 to 655 s each on 16 vCPUs (AMD EPYC, Intel Xeon).", "melt and quench of the insulator on the channel with PET-MAD, 10 runs (289 atoms): 790 to 1,932 s each on 16 vCPUs (AMD EPYC, Intel Xeon).", "r²SCAN relaxation of the stack in the DFT code, 10 runs (379 atoms): 419 to 1,369 s each on 16 vCPUs (AMD EPYC, Intel Xeon)."]}